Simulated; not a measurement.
{"property": "capture of carriers at a defect's level", "host": "silicon", "formula": "Si", "space_group": "Fd-3m", "defect": "Al on a site of Si next to B on a site of Si", "symbol": "Al_Si–B_Si", "level": "(-1/-2)", "series": ["Capture at the levels of Al_Si–B_Si in silicon", "Capture at the (-1/-2) level of Al_Si in silicon, alone and with a neighbouring defect", "Capture at the (-1/-2) level of B_Si in silicon, alone and with a neighbouring defect"], "method": "Every value is calculated by DFT, and not measured, in our plane-wave PAW DFT code. Each is under its method's name: the screened hybrid HSE06; DD-r²SCAN, which is r²SCAN with a share of 1/ε∞ = 0.089 of unscreened exact exchange; the middle-range hybrid HISS; or plain r²SCAN, whose gap is too narrow. The cell has 216 sites, on r²SCAN's lattice, with a shifted 2×2×2 k-mesh and smooth cutoffs centred on 300 eV (HSE06, DD-r²SCAN, HISS and r²SCAN). Each charge's start came from a search of many sites, shapes and spins in r²SCAN and HSE06, on an earlier build. HSE06 relaxed those starts. To find two states that a downhill path joins, one charge's structure is then given the other charge and relaxed. Each method relaxed both states at those spins, and followed each along the line through the minima, with closed shells kept unpolarised. Lower electronic states were searched for at both minima's structures, and not at the other points. The points take a looser SCF tolerance than the default, which moved a test's energy by under 0.2 meV. Where the carrier leaves its orbital on the defect, the difference of the two curves is extended as a straight line. Levels have Kumagai and Oba's correction (Phys. Rev. B 89, 195205), and count from that method's own band edges. Cross-sections follow Alkauskas, Yan and Van de Walle (Phys. Rev. B 90, 075202), on each method's anharmonic curves. All take HSE06's electron–phonon coupling with the bands within 26 meV of the edge, uncorrected for the cell's charge, and a point charge's Sommerfeld factor at HSE06's harmonic mean mass. That analysis is by our own code. There is no spin–orbit coupling, dispersion term, vibrational entropy or narrowing of the gap by vibrations.", "lab_check": {"result": "This kind missed most of the marks that were set before it was compared with measurements. Only its levels passed. The figures are HSE06's, mostly for Si, Ge and GaN, and no gate oxide or silicon nitride was checked.", "levels": "Passed in HSE06 and DD-r²SCAN, and missed in the other two. 55 of 57 were found, and missed by 0.13 eV on average (10% of the gap), and by up to 0.67. DD-r²SCAN's missed by 0.13, HISS's by 0.18 and r²SCAN's by 0.28. Differences within a host missed by 0.14 eV, which is 90% of their mean size, though those over 0.2 eV had the right sign in 93% of pairs. The only three in oxides (Ga₂O₃ and ZnO) were all about 0.4 eV too shallow (34 to 71% of their depth). HSE06's gaps of GaN and AlN are 8% too narrow, and the other hybrids' 5 to 16% too wide. Oxides' gaps may be further off.", "relaxation_energies": "Missed. 20 were too large by 0.17 eV on average (53% of the measured mean), as an offset and not a factor, and the other hybrids' were larger still. In GaN about 0.07 eV of that comes from how the measured ones are defined. Changes within a host were good to 28%, and those over 0.1 eV had the right sign in 96% of pairs. Ten phonon energies were 37% too low, largely as they leave out the ions beyond the cell.", "light": "Missed. All 16 energies were too low, by 0.45 eV on average (17%; DD-r²SCAN's missed by 12% and HISS's by 11%) and by up to 1.3 in ZnO, though changes over 0.2 eV within a host all had the right sign. Ten widths in GaN were within 11% on average, but their order was unreliable.", "cross_sections": "Missed badly. 30 of 44 got a value. The 16 that release under three times their relaxation energy were off by a median factor of 10, and by up to 10⁵. The other 14 were off by a median factor of about 6,000, and by up to 10¹⁰ or more, nearly all too low, as were all 7 at attractive centres.", "barriers": "Missed. The cross-sections' own had a value for only 11, which missed by 0.02 eV on average, or as much as their size. Of the 16 classical barriers on the curves, 8 were under 0.1 eV, and the rest were 0.12 to 2.3 eV. So a high barrier or a small cross-section here doesn't show that the real capture is slow."}, "known_error": "A random sample, of 69 levels of 25 defects, was repeated in HSE06 in a cell about twice as large, at one k-point. In gaps over 2 eV the levels moved by 0.3% of the gap on average, the relaxation energies by 1.5% of their mean and the barriers by 5% of theirs. In narrower gaps those were 1.3%, 7% and 27%, the last mostly in a few cases. Cross-sections typically moved under twofold, but at worst by over 10⁵ (in Ge). By the later, fuller set of those repeats, about one in nine distances between the minima, and one in seven Huang–Rhys factors, moved by 10% or more. Searching 26 crossings in all coordinates changed their barriers by about 20% of their mean, and lowered 5 by over 0.1 eV. In a small cell, VASP's HSE06 repeated 172 sums of the two relaxation energies to 0.3% of their mean in the wider gaps, and to 0.5% in the narrower. In one more it ended in another electronic state, and was 55% higher. A barrier that rests on an extended curve is rough. Searching 61 defects again, with three times the random moves, found a lower state at 7 of their 183 stable charges (4%).", "definitions": "Q is the mass-weighted distance along the straight line from the higher charge's minimum (x = 0) to the lower's (x = 1). A charge's relaxation energy is its energy at the other's structure above its own minimum. Its phonon energy is from the cell's curvature along Q about that minimum, and its Huang–Rhys factor counts the phonons in its relaxation. A barrier on the curves is the least classical energy at which the two states meet, with the carrier at its band's edge. Tunnelling or a crossing off the line can make a real activation energy far lower, and a repulsive centre's field adds to it. Marcus's is (released − λ)²/4λ, for the mean relaxation energy λ, where the two are within twofold. A capture is inverted if it releases more than the final charge's relaxation energy. Light's energies are vertical ones, between the level and that band's edge. They're given where they lie in the gap and both charges keep the carrier on the defect, and don't show that it glows. A width is at half height, for a Gaussian. It takes one vibration along the line for all those in the cell, and so is narrower than they would give wherever soft and stiff ones both take part. A cross-section is for direct capture by many phonons alone, into one final structure, and is the coefficient over √(3kT/m), with the density-of-states mass. It leaves out capture through excited or hydrogen-like states, other vibrations, Auger capture and light, so a real one can be far larger. The carrier is taken to be in its band, though many oxides trap holes by themselves. A host's atom between the sites, with an empty site beside it, has sometimes just swung aside by about 1 Å, with its bonds whole. A small v is a vacancy.", "notes_with_values_in_HSE06_unless_they_name_another_method": ["Some of these results are doubtful; see the notes after them."], "band_gap_eV": {"HSE06": 1.14, "DD-r²SCAN": 1.15, "HISS": 1.42, "r²SCAN": 0.77}, "level_above_valence_band_eV": {"HSE06": 0.45, "DD-r²SCAN": 0.47, "HISS": 0.65}, "distance_between_the_minima_u½Å": {"HSE06": 0.95, "DD-r²SCAN": 0.92, "HISS": 1.13}, "longest_move_of_an_atom_Å": {"HSE06": 0.1, "DD-r²SCAN": 0.1, "HISS": 0.12}, "states": [{"charge": -1, "net_spin_μB": 1, "structure_in_HSE06": "One B lies on a 4-fold site of Si, with 3 Si at 2.05 Å and 1 Al at 2.31 Å. One Al lies on a 4-fold site of Si, with 1 B at 2.31 Å and 3 Si at 2.46 Å. Those two atoms are 2.31 Å apart.", "relaxation_is_a_rough_one_from_an_extended_curve_in": "HSE06 and DD-r²SCAN", "relaxation_energy_eV": {"HSE06": 0.12, "DD-r²SCAN": 0.11, "HISS": 0.19}, "phonon_energy_meV": {"HSE06": 32, "DD-r²SCAN": 32, "HISS": 34}, "Huang_Rhys_factor": {"HSE06": 3.7, "DD-r²SCAN": 3.4, "HISS": 5.6}}, {"charge": -2, "net_spin_μB": 0, "structure_in_HSE06": "One B lies on a 4-fold site of Si, with 3 Si at 2.04 Å and 1 Al at 2.15 Å. One Al lies 0.35 Å from a 4-fold site of Si, with 1 B at 2.15 Å and 3 Si at 2.46 Å. Those two atoms are 2.15 Å apart.", "relaxation_energy_eV": {"HSE06": 0.16, "DD-r²SCAN": 0.15, "HISS": 0.25}, "phonon_energy_meV": {"HSE06": 41, "DD-r²SCAN": 41, "HISS": 45}, "Huang_Rhys_factor": {"HSE06": 3.9, "DD-r²SCAN": 3.7, "HISS": 5.6}}], "electron_capture": {"reaction": "Al_Si–B_Si(-1) + e⁻ → Al_Si–B_Si(-2)", "centre": "repulsive", "energy_released_eV": {"HSE06": 0.69, "DD-r²SCAN": 0.68, "HISS": 0.77}, "barrier_on_the_curves_eV": {"HSE06": 0.34, "DD-r²SCAN": 0.33, "HISS": 0.23}, "Marcus's_barrier_eV": {"HSE06": 0.55, "DD-r²SCAN": 0.59, "HISS": 0.34}, "emitted_light_eV": {"HSE06": 0.53, "DD-r²SCAN": 0.53, "HISS": 0.52}, "its_width_at_0_K_eV": {"HSE06": 0.19, "DD-r²SCAN": 0.19, "HISS": 0.24}, "absorbed_light_that_frees_the_carrier_eV": {"HISS": 0.96}, "doubts_on_the_cross_section": "In HSE06 the capture releases over three times its relaxation energy, where one vibration gives far too little, and other routes usually take over.", "direct_multiphonon_cross_section_at_300_K_cm²": {"HSE06": 1e-20, "DD-r²SCAN": 1.1e-20, "HISS": 8e-20}, "its_range_among_the_hybrids_in_decades": 0.9, "in_HSE06": {"coupling_eV_per_u½Å": 0.013, "coupling_taken_at": "Al_Si–B_Si(-1)", "Sommerfeld_factor_at_300_K": 0.034, "coefficient_at_300_K_cm³_per_s": 2.1e-13, "cross_section_cm²": {"150 K": 2.9e-22, "450 K": 1e-19}, "its_activation_energy_near_300_K_eV": 0.15}}, "hole_capture": {"reaction": "Al_Si–B_Si(-2) + h⁺ → Al_Si–B_Si(-1)", "centre": "attractive", "energy_released_eV": {"HSE06": 0.45, "DD-r²SCAN": 0.47, "HISS": 0.65}, "barrier_rests_on_an_extended_curve_in": "HSE06, DD-r²SCAN and HISS", "barrier_on_the_curves_eV": {"HSE06": 0.36, "DD-r²SCAN": 0.49, "HISS": 0.51}, "Marcus's_barrier_eV": {"HSE06": 0.18, "DD-r²SCAN": 0.23, "HISS": 0.2}, "emitted_light_eV": {"HISS": 0.45}, "its_width_at_0_K_eV": {"HISS": 0.18}, "absorbed_light_that_frees_the_carrier_eV": {"HSE06": 0.61, "DD-r²SCAN": 0.62, "HISS": 0.9}, "doubts_on_the_cross_section": "In HSE06 the capture releases over three times its relaxation energy, where one vibration gives far too little, and other routes usually take over. An attractive centre often captures much faster through its hydrogen-like states.", "direct_multiphonon_cross_section_at_300_K_cm²": {"HSE06": 5.9e-15, "DD-r²SCAN": 1.6e-15, "HISS": 1.1e-15}, "its_range_among_the_hybrids_in_decades": 0.7, "in_HSE06": {"coupling_eV_per_u½Å": 0.083, "coupling_taken_at": "Al_Si–B_Si(-1)", "Sommerfeld_factor_at_300_K": 14.0, "coefficient_at_300_K_cm³_per_s": 9.1e-08, "cross_section_cm²": {"150 K": 4.6e-15, "450 K": 9.5e-15}, "its_activation_energy_near_300_K_eV": 0.02}}, "agreement_between_methods": {"the_level_lies": {"in the gap's lower half": "HSE06, DD-r²SCAN and HISS"}, "the_lower_barrier_on_the_curves_is": {"neither, within 0.05 eV or both too high": "HSE06", "the electron's": "DD-r²SCAN and HISS"}, "the_electron's_capture_is": {"inverted": "HSE06, DD-r²SCAN and HISS"}, "the_hole's_capture_is": {"inverted": "HSE06, DD-r²SCAN and HISS"}, "range_of_λ_among_the_hybrids_as_percent_of_its_mean": 58}, "atoms_in_HSE06": {"orbital_that_takes_the_carrier": "By Löwdin's projections at x = 0.5 and one k-point, which can make like atoms differ, it has 21% on B1 (mostly p) and 12% on Al1 (mostly p), and 14% on the half of the atoms that is furthest from the defect.", "bonds_and_near_distances_that_change_most_Å_from_-1_to_-2": ["B1–Al1 2.310 → 2.150", "Si3–Si9 2.399 → 2.376", "Si7–Si2 2.399 → 2.376", "Si8–Si1 2.399 → 2.376", "Si10–Si6 2.367 → 2.353", "Si5–Si11 2.367 → 2.353"], "columns": "atom | place at x = 0, in Å from the defect's middle | move to x = 1, in Å | moments at x = 0 and 1, in μB", "nearest_atoms": ["B1 | -0.67 0.67 0.67 | 0.06 -0.06 -0.06 | 0.23 0.00", "Al1 | 0.67 -0.67 -0.67 | -0.04 0.04 0.04 | 0.13 0.00", "Si1 | -1.74 -0.70 1.74 | 0.00 0.04 0.00 | 0.04 0.00", "Si2 | -1.74 1.74 -0.70 | 0.00 0.00 0.04 | 0.04 0.00", "Si3 | 0.70 1.74 1.74 | -0.04 0.00 0.00 | 0.04 0.00", "Si4 | -0.57 -2.17 -2.17 | 0.04 0.00 0.00 | 0.02 0.00", "Si5 | 2.17 -2.17 0.57 | 0.00 0.00 -0.04 | 0.02 0.00", "Si6 | 2.17 0.57 -2.17 | 0.00 -0.04 0.00 | 0.02 0.00", "Si7 | -3.21 3.21 0.51 | 0.00 0.00 -0.01 | 0.04 0.00", "Si8 | -3.21 0.51 3.21 | 0.00 -0.01 0.00 | 0.04 0.00", "Si9 | -0.51 3.21 3.21 | 0.01 0.00 0.00 | 0.04 0.00", "Si10 | 3.53 -0.81 -3.53 | 0.01 0.00 -0.01 | 0.02 0.00", "Si11 | 3.53 -3.53 -0.81 | 0.01 -0.01 0.00 | 0.02 0.00"]}, "curves_in_HSE06": {"columns": "x | Q in u½Å | the cell's energy in eV above its own minimum, of Al_Si–B_Si(-1) | of Al_Si–B_Si(-2). Brackets mark a point that the curve leaves out, as one charge's electrons are changing their state there or before it, and a dash one that wasn't obtained.", "points": ["-5.20 | -4.95 | 2.568 | (3.768)", "-3.72 | -3.54 | 1.382 | (2.483)", "-2.37 | -2.26 | 0.585 | 1.425", "-1.11 | -1.06 | 0.134 | 0.628", "0.00 | 0.00 | 0.000 | 0.158", "0.25 | 0.24 | 0.007 | 0.092", "0.50 | 0.48 | 0.028 | 0.042", "0.75 | 0.71 | 0.064 | 0.011", "1.00 | 0.95 | (0.103) | 0.000", "1.91 | 1.81 | (0.311) | 0.166", "2.69 | 2.56 | – | 0.645", "3.38 | 3.22 | – | 1.447", "4.04 | 3.85 | – | 2.655"]}, "host_crystal": {"primitive_cell_Å": ["0.0000 2.7221 -2.7221", "-2.7221 -2.7221 0.0000", "0.0000 2.7221 2.7221"], "supercell_matrix": [[-3, -6, -3], [-3, 0, 3], [-3, 0, -3]], "nearest_image_Å": 16.3, "means_over_directions_in_HSE06": {"optical_permittivity": 11.22, "static_permittivity": 11.2}, "masses_of_one_band_and_valley_in_HSE06": {"electron": {"density_of_states": 0.32, "harmonic_mean": 0.26}, "hole": {"density_of_states": 0.57, "harmonic_mean": 0.22}}}, "notes_on_the_results": {"notes_with_values_in_HSE06_unless_they_name_another_method": ["In the search for starts this pair at -2 lay above its separated parts at every Fermi level, so there it isn't bound, and would last only while they can't move.", "In r²SCAN a carrier spread over the cell on relaxing, so there are no values."]}, "run_times": ["HSE06 relaxation and search for lower electronic states in our DFT code, 3 runs (216 atoms): 28 to 37 s each on one H100.", "HSE06 in our DFT code: both charges' relaxations, the points of both curves, and the searches for lower electronic states (216 atoms): 276 s on one H100.", "HSE06 relaxation of the perfect supercell, and band edges in the primitive cell, in our DFT code (216 atoms): 23 s on one H200.", "HSE06 electron–phonon couplings with the band edges in our DFT code (216 atoms): 214 s on one H100.", "DD-r²SCAN in our DFT code: both charges' relaxations, the points of both curves, and the searches for lower electronic states (216 atoms): 336 s on one H100.", "DD-r²SCAN relaxation of the perfect supercell, and band edges in the primitive cell, in our DFT code (216 atoms): 19 s on one H200.", "HISS in our DFT code: both charges' relaxations, the points of both curves, and the searches for lower electronic states (216 atoms): 281 s on one H100.", "HISS relaxation of the perfect supercell, and band edges in the primitive cell, in our DFT code (216 atoms): 29 s on one H100.", "r²SCAN in our DFT code: both charges' relaxations, the points of both curves, and the searches for lower electronic states (216 atoms): 1,690 s on 32 vCPUs (AMD EPYC 9755).", "r²SCAN relaxation of the perfect supercell, and band edges in the primitive cell, in our DFT code (216 atoms): 36 s on 32 vCPUs (AMD EPYC)."]}